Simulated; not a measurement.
{"formula": "CoPt4", "space_group": "I4/mmm", "property": "surface energy and work function", "of": {"face": "(0 0 1)", "termination": "Pt, with Pt at 2.08 Å and Co at 3.86 Å beneath it as cut"}, "method": {"name": "r²SCAN on a slab", "program": "dft", "known_error": "In our r²SCAN tests on four faces of Fe and Ni, work functions were 0.25 to 1.0 eV too low, and Fe's mean surface energy matched measurement; other magnets' are untested."}, "notes": ["The slab was started in the crystal's magnetic order, and no other was tried at the face.", "The surface stress is rough: in our test on one face of a metal, it went from 0.8 to 1.9 N/m with the mesh and the thickness.", "The moments are sizes, for each element's outermost atoms, however deep those lie. Each is within a sphere whose radius is about 0.4 of its atom's shortest bond, so a change in that bond at the face changes the value by that alone.", "The cut breaks 53.8 Pt–Pt (2.81 Å) bonds per nm², for the two new faces together.", "The slab is bare and stoichiometric. A learned potential (PET-OMat) chose its cut and starting positions, from which r²SCAN relaxed it. A reconstruction may have been missed, and no other thickness was tried.", "The values leave out spin–orbit coupling.", "The remaining notes are on the crystal's structure and ground state.", "r²SCAN puts the magnetic metals Cr, Fe and Co too low in energy beside many of their compounds, so one that has been made can seem unstable, most of all where that element is among its competing phases.", "r²SCAN can give a metal moments that are too large, or that the real one lacks, and can choose the wrong order."], "structure": {"cell": {"a": 2.726, "c": 19.554}, "sites": [["Co", "2a", 0, 0, 0], ["Pt", "4e", 0, 0, 0.1976], ["Pt", "4e", 0, 0, 0.4086]], "relaxed_in": "r²SCAN", "starting_structure": "a calculated one from the Alexandria database", "slab": {"atoms": 10, "thickness_A": 19.6, "surface_cell": {"a": 2.73, "b": 2.73, "gamma": 90.0}}}, "values": {"surface_energy_J_per_m2": 2.01, "work_function_eV": 5.8, "tensile_surface_stress_averaged_over_directions_N_per_m": 3.6, "outer_atoms_move_out_from_slab_middle_A": {"Pt": -0.06}, "moment_within_spheres_of_topmost_atoms_μB": {"Pt": 0.15, "Co": 2.25}, "their_moment_within_spheres_in_the_crystal_μB": {"Pt": 0.23, "Co": 2.27}}, "ground_state": {"method": "r²SCAN", "program": "dft", "energy_above_hull_meV_per_atom": 31, "magnetic_order": "ferromagnetic"}, "run_times": {"this_property": ["The learned potential PET-OMat, first guess at the structure, which DFT may not use (5 atoms): 19 s on 4 vCPUs (AMD EPYC).", "The learned potential PET-OMat, screening and relaxations of candidate slabs, 3 runs (at most 96 atoms): from 25 s (1 face) to 2.5 min (14 faces) on 16 vCPUs, summing to 3.8 min.", "r²SCAN relaxation in a fixed cell (25 atoms, 56 k-points, spin-polarised, cell with vacuum, 5 steps): 2.4 min on 16 vCPUs (AMD EPYC).", "r²SCAN single point, 2 runs (spin-polarised): 7 s (5 atoms, 2,900 k-points) and 8 s (25 atoms, 100 k-points, cell with vacuum) on one H100 GPU.", "r²SCAN single point (5 atoms, 2,800 k-points, spin-polarised): 74 s on 4 vCPUs (Intel Xeon 6975P-C).", "r²SCAN relaxation in a fixed cell, 3 runs (spin-polarised, cell with vacuum): from 14 s (10 atoms, 196 k-points, 3 steps) to 3.5 min (40 atoms, 28 k-points, 6 steps) on 16 vCPUs (AMD EPYC), summing to 6.2 min.", "r²SCAN single point, 5 runs (spin-polarised): from 19 s (10 atoms, 400 k-points, cell with vacuum) to 3.1 min (20 atoms, 120 k-points, cell with vacuum) on 16 vCPUs (AMD EPYC), summing to 8.4 min.", "Together these used 5.7 vCPU-hours and 15 s of an H100.", "These runs were for 4 cuts of its faces together."]}}